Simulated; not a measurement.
{"formula": "AgTa2Se2S4", "space_group": "C2/m", "property": "one free layer's structure and bands, and the energy to peel it off the crystal", "method": {"name": "r²SCAN+rVV10", "program": "dft", "known_error": "In our tests its exfoliation energies lay within the wide scatter of measurements for three crystals and 35% under the one measurement for a fourth, and of gapless layers only graphene has been compared, whose work function it put 0.3 eV too low."}, "notes": ["The layer's values leave out spin–orbit coupling.", "The shortest contact between the crystal's layers is S–S.", "The layer was relaxed with about 14 Å of vacuum between its images, keeping its symmetry, and wasn't tested for distortions or unstable vibrations. Its cell is converged to about 0.3% by its stress, with any steps made between relaxations in fixed cells.", "The space group and the ground state are the bulk crystal's, as are the sizes of the errors in the later notes, though their warnings about the method hold for the layer too."], "caution": "Some of these results are doubtful; see the notes after them.", "values": {"exfoliation_energy_meV_per_Å2": 21.8, "exfoliation_energy_meV_per_atom": 76, "layer_band_gap_eV": 0.0, "layer_states_at_fermi_level_per_eV_per_atom": 0.51, "layer_work_function_eV": 5.53, "layer_magnetic_order": "none", "layer_thickness_between_outermost_nuclei_Å": 3.61, "layer_strain_when_freed_percent": {"least": -0.2, "greatest": -0.1}, "layer_spacing_in_the_crystal_Å": 5.96, "shortest_contact_between_layers_Å": 3.54}, "structure": {"free_layer": {"layer_group_in_its_standard_setting": "c2/m11", "cell": {"a": 3.289, "b": 9.738, "gamma": 99.72}, "columns": ["element", "x", "y", "height_Å"], "atoms": [["Ag", 0.0, 0.0, 0.0], ["Ta", 0.3447, 0.6894, -0.461], ["Ta", 0.6553, 0.3106, 0.461], ["Se", 0.1127, 0.2255, -1.419], ["Se", 0.8873, 0.7745, 1.419], ["S", 0.9105, 0.8211, -1.807], ["S", 0.7576, 0.5151, -1.272], ["S", 0.2424, 0.4849, 1.272], ["S", 0.0895, 0.1789, 1.807]], "relaxed_in": "r²SCAN+rVV10"}, "bulk_crystal": {"cell": {"a": 12.24, "b": 3.291, "c": 10.166, "beta": 112.89}, "sites": [["Ag", "2a", 0, 0, 0], ["Ta", "4i", 0.311, 0, 0.6997], ["Se", "4i", 0.0118, 0, 0.2606], ["S", "4i", 0.2191, 0, 0.1357], ["S", "4i", 0.3345, 0, 0.455]], "relaxed_in": "r²SCAN+rVV10", "starting_structure": "a calculated one from the Open Quantum Materials Database"}}, "ground_state": {"method": "r²SCAN+rVV10", "program": "dft", "energy_above_hull_meV_per_atom": 70, "magnetic_order": "ferromagnetic", "kind_of_order_is_decided_in_this_method": false}, "notes_on_the_results": {"notes": ["The crystal's moments died in the free layer, and its values are without them. A run can lose moments even where they would lower its energy, so the layer may still be magnetic.", "The remaining notes are on the crystal's structure and ground state.", "The magnetic order is undecided, since the lowest states are too close to rank with confidence. DFT often gives a metal weak moments that the real one lacks, so this one's may not be real."]}, "run_times": {"this_property": ["r²SCAN+rVV10 single point, 24 runs (9 atoms): from 10 s (102 k-points, cell with vacuum) to 3.5 min (1,122 k-points, spin-polarised) on 16 vCPUs (Intel Xeon), summing to 33 min.", "r²SCAN+rVV10 relaxation in a fixed cell, 4 runs (9 atoms, 102 k-points, cell with vacuum): from 13 s (5 steps) to 19 s (4 steps) on 16 vCPUs (Intel Xeon), summing to 62 s.", "r²SCAN+rVV10 single point with band energies (9 atoms, 102 k-points, bands at 114 k-points, cell with vacuum): 18 s on 16 vCPUs (Intel Xeon).", "Together these used 9.3 vCPU-hours."]}}